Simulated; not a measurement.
{"formula": "Sr2CeCrO6", "space_group": "P2_1/c", "property": "electric field gradients and quadrupole couplings", "method": {"name": "r²SCAN+U (U = 1 eV on Ce and 1 eV on Cr)", "program": "dft", "known_error": "In our tests on 74 crystals, none a known magnet or with a U, 83 quadrupole couplings lay typically 10% from the measured ones, but small ones can be far off, and in four salts with nearly degenerate d orbitals Fe's Mössbauer splittings were mostly 1.6 to 3 times too large."}, "notes": ["The gradients are for atoms at rest. Vzz is the tensor's principal value of largest size. A coupling is the size of eQVzz/h, for the isotope's tabulated quadrupole moment Q (Stone, IAEA, INDC(NDS)-0833, 2021). A site's number counts its element's sites in the structure's order.", "Spin–orbit coupling is left out, which can move the gradients at and beside Ce. In our tests it moved some heavy elements' by next to nothing, and Bi's in Bi₂Se₃ by over half.", "The gradients are those of the magnetic state, whose order, uneven filling of the orbitals or slight distortion can give a site a gradient or an asymmetry that the structure's symmetry forbids. Where it makes a site's atoms differ, the largest is given. An NQR line leaves out the hyperfine field of that order, which would split it.", "The remaining notes are on the crystal's structure and ground state.", "r²SCAN+U can choose the wrong magnetic order, or give one to a crystal that really has none."], "caution": "Some of these results are doubtful; see the notes after them.", "structure": {"cell": {"a": 5.79, "b": 5.774, "c": 9.939, "beta": 125.34}, "sites": [["Sr", "4e", 0.2595, 0.0269, 0.7515], ["Ce", "2a", 0, 0, 0], ["Cr", "2d", 0.5, 0, 0.5], ["O", "4e", 0.2012, 0.0138, 0.2713], ["O", "4e", 0.2732, 0.7104, 0.0383], ["O", "4e", 0.3389, 0.2408, 0.0379]], "relaxed_in": "r²SCAN+U (U = 1 eV on Ce and 1 eV on Cr)", "starting_structure": "a calculated one from the Alexandria database"}, "values": {"sites": {"Sr": {"Vzz_1e21_V_per_m2": -3.89, "asymmetry": 0.66, "isotope": "87Sr", "quadrupole_coupling_size_MHz": 28.7, "highest_NQR_line_MHz": 4.6}, "Ce": {"Vzz_1e21_V_per_m2": null}, "Cr": {"Vzz_1e21_V_per_m2": -8.23, "asymmetry": 0.07, "isotope": "53Cr", "quadrupole_coupling_size_MHz": 29.8, "highest_NQR_line_MHz": 14.9}, "O1": {"Vzz_1e21_V_per_m2": 2.88, "asymmetry": 0.81, "Vzz_axis": "towards a neighbouring Cr", "isotope": "17O", "quadrupole_coupling_size_MHz": 1.78, "highest_NQR_line_MHz": 0.487}, "O2": {"Vzz_1e21_V_per_m2": 3.2, "asymmetry": 0.38, "Vzz_axis": "towards a neighbouring Cr", "isotope": "17O", "quadrupole_coupling_size_MHz": 1.98, "highest_NQR_line_MHz": 0.579}, "O3": {"Vzz_1e21_V_per_m2": 3.11, "asymmetry": 0.81, "Vzz_axis": "towards a neighbouring Cr", "isotope": "17O", "quadrupole_coupling_size_MHz": 1.92, "highest_NQR_line_MHz": 0.525}}}, "ground_state": {"method": "r²SCAN+U", "program": "dft", "energy_above_hull_meV_per_atom": 71, "magnetic_order": "ferromagnetic"}, "notes_on_the_results": {"notes": ["In 10²¹ V/m², Vzz comes out as −5.85 (asymmetry 0.52) at Ce. That isn't given as a value, since the f shell may be partly filled, and this calculation can't be relied on for which of its orbitals are filled.", "By Löwdin's projections, O1's p orbital along the axis of Vzz holds 1.57 electrons, and the two across it 1.66 each on average; O2's p orbital along the axis of Vzz holds 1.56 electrons, and the two across it 1.67 each on average; O3's p orbital along the axis of Vzz holds 1.57 electrons, and the two across it 1.67 each on average. These counts move charge from anions to cations, so they compare only between sites with like neighbours, and to about 0.03 electron. In our tests an imbalance of under 0.2 electron followed the gradient poorly.", "Where the asymmetry is near 1, Vzz's sign and axis say little.", "The remaining notes are on the crystal's structure and ground state.", "Learned potentials relaxed some other structures of this formula and put them higher, and DFT didn't calculate them, so one may still be lower.", "The electrons with a U may settle in several states, and this is the lowest that a search found in this cell.", "In our tests on oxides of tetravalent or pentavalent Cr, so narrow a gap in r²SCAN with a U was typically a quarter of HSE06's. So it may be several times too narrow, though the only one that we could set against measurement was too wide."]}, "run_times": {"this_property": ["r²SCAN+U single point with electric field gradients (20 atoms, 192 k-points, spin-polarised): 30 s on 16 vCPUs (AMD EPYC).", "r²SCAN+U single point (20 atoms, 192 k-points, spin-polarised): 35 s on 16 vCPUs (AMD EPYC).", "Together these used 17 vCPU-minutes."]}}